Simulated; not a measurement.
{"formula": "Ba3CaSi2", "space_group": "Ibam", "property": "point defect", "of": {"defect": "K on Ba's site", "site": ["Ba", "4a", 0, 0, 0.25]}, "method": {"name": "r²SCAN supercell at one k-point, searched from several starting structures in PBEsol, corrected for its size, and set against HSE06's band edges", "program": "VASP 6.6.1, with our DFT code for the band edges and the permittivity, and pydefect 0.10.1 for the correction", "known_error": "Twenty-four acceptors' levels were 0.26 eV from measured ones on average, and mostly too deep; formation energies were 0.5 eV off for Schottky and Frenkel pairs, nearly all in halides, and a like calculation of neutral oxygen vacancies was 0.8 eV off."}, "notes": ["Charges from +1 to −1 were calculated, in a supercell of 48 atoms whose images lie 10.6 Å apart. There, at one mean-value k-point, away from Γ, VASP relaxed eight defect structures with PBEsol, and then, with r²SCAN, the best at each charge that the defect held. A relaxation stops, often at its first step in the second functional, once it is predicted to gain under 4 meV more in the first or 8 meV in the second, and that gain is counted. One that runs out of steps may have up to 50 meV left. The size correction (after Kumagai and Oba) uses a static permittivity of 21 to 63 by axis, from our DFT code's perturbation theory with r²SCAN. That functional gives this crystal a direct gap of only 0.15 eV, so the permittivity is a rough one, from a coarse k-mesh that avoids the points of high symmetry. Of two sites it is on the one that is lowest at a charge of −1, by 0.00 eV in PBEsol. Its other charges were started only there, and on another site its levels may differ.", "Only the nearest neighbours are listed, so longer bonds may be left out."], "caution": "Some of these results are doubtful; see the notes after them.", "values": {"host_band_gap_eV": 0.34, "stable_charges": [0, -1], "transition_levels": [{"charges": "0/-1", "above_valence_band_eV": 0.0, "below_conduction_band_eV": 0.34, "kind": "shallow acceptor"}], "formation_energy_with_fermi_level_at_valence_band_top_eV": {"0": 0.85, "-1": 0.86}, "formation_energy_with_fermi_level_in_mid_gap_eV": 0.69, "growth_for_these_energies": {"favours_the_defect": "most", "chemical_potentials_from_elements_at_0_K_eV": {"K": 0.0, "Ba": -0.27}, "in_equilibrium_with": ["the phases into which the crystal would decompose, in its place", "elemental K", "solid Ba₂Si from the Materials Project", "solid Ba₃Si₂ (structure by analogy)"]}}, "structure": {"cell": {"a": 7.693, "b": 16.066, "c": 7.276}, "sites": [["Ba", "4a", 0, 0, 0.25], ["Ba", "8j", 0.204, 0.313, 0], ["Ca", "4b", 0.5, 0, 0.25], ["Si", "8j", 0.2225, 0.6131, 0]], "relaxed_in": "r²SCAN", "starting_structure": "a calculated one from the Alexandria database"}, "ground_state": {"method": "r²SCAN", "program": "our DFT code", "energy_above_hull_meV_per_atom": 44, "magnetic_order": "none"}, "notes_on_the_results": {"notes": ["Aligned by the mean electrostatic potential, HSE06's valence-band top lies 0.18 eV below r²SCAN's, and its conduction-band bottom 0.03 eV above r²SCAN's, whose gap is 0.13 eV with the supercell's settings. Unless it is said below, a deep level stays put while those edges move, so its depth changes by that edge's shift.", "The level (0/−1) is shallow: no deeper state of its hole was found by a search that began in PBEsol, and a hydrogen-like model with a calculated band mass of 0.37 free-electron masses binds it by under 0.01 eV.", "At a charge of −1, it has 4 Si at 3.42 Å, 6 Ba at 3.56 to 4.10 Å and 2 Ca at 3.80 Å, where Ba had 4 Si at 3.34 Å, 6 Ba at 3.64 to 4.19 Å and 2 Ca at 3.85 Å.", "These energies put the crystal 44 meV per atom above its competing phases of other formulas, so it is taken as level with them, which narrows the chemical potentials' range or fixes them.", "With the Fermi level at the valence-band top, the formation energy is 1.55 eV at a charge of +1. By these runs that charge is never stable, and in a larger cell the defect may not keep it.", "The remaining notes are on the crystal's structure and ground state.", "In r²SCAN, a gap as narrow as this crystal's is often half the real one, or less."]}, "run_times": {"this_property": ["Our DFT code, r²SCAN single point, 2 runs (12 atoms): 5 s (24 k-points) and 9 s (96 k-points) on 4 vCPUs (AMD EPYC).", "Our DFT code, HSE06 single point with band energies, 3 runs (12 atoms, 32 k-points): from 2.4 min to 3.3 min (both of those: bands at 4 k-points) on 16 vCPUs, summing to 8.3 min.", "Our DFT code, r²SCAN single point with band energies (12 atoms, 48 k-points, bands at 4 k-points): 17 s on 4 vCPUs (Intel Xeon).", "Our DFT code, r²SCAN DFPT permittivity and Born charges with their ground state (12 atoms, 16 k-points): 2.3 min on 16 vCPUs (AMD EPYC).", "Our DFT code, r²SCAN DFPT Γ-point phonons with their ground state (12 atoms, 16 k-points): 9.3 min on 16 vCPUs (Intel Xeon).", "pydefect, finite-size charge corrections, 13 runs: 2 to 4 s each on 4 vCPUs (AMD EPYC), summing to 32 s.", "Its runs, timed or not, include those on the perfect crystal, and any on an element, but not those behind its hull of competing phases."]}}